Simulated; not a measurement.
{"material": "amorphous As₂₆Si₂₃Te₅₁", "family": "infrared chalcogenide glasses", "design": {"base": "Te", "second": "Si", "second_percent": 23, "third": "As", "third_percent": 26, "fourth": null, "fourth_percent": 0}, "nominal_atomic_percent": {"As": 26.0, "Si": 23.0, "Te": 51.0}, "method": "One cell of this glass, which learned potentials quenched from the melt and DFT then relaxed. One cell's values scatter about the glass's. The melts were cooled under a load, which was chosen to bring six trial glasses near their measured densities. So fast a quench leaves more disorder than a real glass has, and the composition may really crystallise or unmix. VASP then calculated the cells in r²SCAN+rVV10 at one k-point, without spin. A cell counts as relaxed if no force is over 0.15 eV/Å. A learned potential proposes how the ions follow a strain or a field, and directions in which it slides are pinned. That can leave one cell's modulus a fifth too high. The moduli are Voigt's averages, an upper bound. Neighbours are counted within 0.4 Å of the sum of their covalent radii but not across four-membered rings, and their means are over the atoms. The mean bond length averages each kind of bond's median. The formation energy is from the elements' crystals and molecules, whose runs had their own cutoff and k-meshes, with no correction. The electrons' responses are plain r²SCAN's. The spectrum is of independent electrons on a finer mesh, with the empty bands raised by HSE06's shift. Tauc's line is fitted where α is 100,000 to 400,000 per cm. The index is at 1550 nm, from that spectrum alone. The index leaves out the defects' absorption, below the Tauc gap or under 0.25 eV in r²SCAN. A nearly gapless cell's index can be a fifth from the others'.", "check_against_measurements": {"summary": "Against measurements on chalcogenide films and glasses, this method's mean error, and its root-mean-square error in a change, were: density 3% low and 4% (32 cases, and 1 with no value); Young's modulus 14% low and 20% (32 cases); index 7% high and 11% (18 cases); dielectric constant κ 4% high and 24% (8 cases, and 2 with no value); Tauc gap 22% low and 29% (27 cases). Over amorphous materials of all sorts, they were 1% high and 2% for 50 bond lengths, and 1% high and 13% for 53 coordination numbers. Between like materials the Tauc gap did no better than predicting no change. There were too few cases to judge dielectric constant κ. No formation energy or thermal conductivity was compared.", "properties": {"density": {"bar": "met", "least_change_taken_as_resolved": "10%"}, "Young's modulus": {"bar": "missed, with an error in a change of 20%, against a bar of 13% and 44% for predicting no change", "least_change_taken_as_resolved": "22%"}, "refractive index": {"bar": "missed, with an error in a change of 11%, against a bar of 3.5% and 22% for predicting no change", "least_change_taken_as_resolved": "13%"}, "mean bond length": {"bar": "missed, with an error in a change of 2.7% among films, against a bar of 2% and 22% for predicting no change", "least_change_taken_as_resolved": "4%"}, "mean coordination number": {"bar": "missed, with an error in a change of 13% (15% among films), against a bar of 10% and 69% for predicting no change", "least_change_taken_as_resolved": "17%"}}, "failed": {"Tauc gap, between like materials": "an error in a change of 29%, against a bar of 9% and 24% for predicting no change"}}, "atoms_in_the_cell": {"As": 26, "Si": 23, "Te": 51}, "density_g_per_cm3": 4.707, "youngs_modulus_gpa": 22.135, "mean_coordination": 2.8, "mean_bond_length_angstrom": 2.553, "formation_energy_ev_per_atom": 0.04, "static_dielectric_constant": 15.467, "refractive_index": 3.472, "tauc_gap_ev": 0.9, "bulk_modulus_gpa": 15.975, "shear_modulus_gpa": 8.721, "electronic_dielectric_constant": 10.996, "hse06_gap_between_levels_at_gamma_ev": 1.058, "failures": [], "structure_from_the_learned_potential": {"cubic_cell_side_angstrom": 14.681, "positions_angstrom": {"As": [[8.362, 10.776, 6.775], [7.505, 3.628, 4.229], [6.284, 12.644, 4.737], [7.61, 8.421, 10.611], [14.353, 10.039, 5.498], [4.336, 13.149, 10.273], [7.365, 7.16, 8.504], [5.782, 4.857, 5.536], [0.954, 0.103, 13.187], [8.06, 3.383, 13.422], [7.072, 1.126, 1.448], [6.335, 3.34, 0.496], [9.434, 1.615, 2.089], [5.61, 13.24, 14.419], [6.411, 6.868, 2.218], [9.699, 4.124, 7.08], [14.167, 11.874, 7.128], [7.149, 10.356, 4.657], [4.567, 9.605, 1.463], [12.163, 9.078, 4.851], [11.599, 2.852, 13.561], [0.145, 2.176, 12.063], [13.952, 0.008, 0.247], [6.33, 1.489, 3.779], [0.555, 3.665, 14.105], [0.501, 14.404, 9.489]], "Si": [[13.467, 2.318, 0.285], [9.787, 3.224, 0.348], [6.498, 6.935, 4.609], [4.169, 11.935, 1.091], [6.13, 11.491, 12.925], [2.212, 12.745, 9.254], [10.7, 0.653, 13.434], [4.076, 2.2, 3.418], [14.3, 13.634, 11.601], [5.267, 5.291, 10.547], [4.006, 4.445, 3.996], [8.581, 5.109, 8.957], [1.807, 1.53, 10.454], [2.146, 5.058, 9.959], [7.437, 4.737, 2.096], [14.361, 8.905, 1.67], [11.344, 10.505, 3.122], [8.899, 8.512, 7.32], [10.698, 2.103, 7.914], [11.818, 13.641, 5.66], [5.242, 12.726, 6.879], [12.512, 4.878, 9.382], [9.965, 8.052, 10.838]], "Te": [[11.303, 1.436, 5.542], [9.201, 0.395, 8.951], [9.813, 5.445, 1.49], [10.341, 5.435, 10.875], [2.109, 7.349, 4.782], [8.201, 12.046, 11.69], [14.507, 6.155, 10.364], [6.708, 3.472, 9.467], [11.723, 13.707, 11.786], [4.031, 0.809, 11.444], [3.178, 1.726, 1.09], [7.92, 0.589, 6.495], [0.837, 0.623, 2.371], [9.313, 10.852, 14.325], [1.692, 4.414, 4.936], [7.557, 12.616, 1.352], [6.44, 11.242, 8.507], [5.124, 8.869, 5.416], [10.982, 8.955, 8.723], [0.398, 7.753, 14.208], [13.352, 5.56, 14.124], [0.409, 7.925, 6.901], [1.677, 12.061, 0.808], [9.538, 9.201, 2.032], [2.364, 1.439, 5.095], [14.216, 11.124, 11.836], [14.124, 13.25, 4.799], [3.436, 4.427, 12.084], [2.736, 12.217, 6.826], [9.023, 7.201, 5.124], [2.015, 3.056, 8.462], [3.923, 6.055, 2.058], [1.838, 9.833, 2.759], [3.935, 11.015, 11.848], [10.772, 14.322, 1.059], [11.061, 8.719, 12.922], [5.332, 0.5, 7.422], [3.997, 12.802, 3.465], [6.646, 9.36, 14.23], [10.131, 12.504, 4.12], [8.25, 0.822, 12.757], [13.101, 7.316, 3.146], [1.131, 10.47, 9.678], [3.827, 6.72, 9.012], [11.756, 12.647, 7.946], [11.974, 5.425, 6.987], [12.477, 2.378, 9.666], [12.995, 11.01, 1.256], [6.883, 6.411, 12.138], [13.56, 2.684, 2.766], [3.898, 8.419, 13.937]]}}, "structure_relaxed_by_dft": {"cubic_cell_side_angstrom": 14.753, "positions_angstrom": {"As": [[8.489, 10.785, 6.768], [7.498, 3.641, 4.284], [6.407, 12.663, 4.726], [7.693, 8.43, 10.618], [14.404, 9.994, 5.533], [4.381, 13.212, 10.268], [7.404, 7.143, 8.566], [5.764, 4.832, 5.615], [1.053, 0.075, 13.239], [8.204, 3.517, 13.53], [7.098, 1.21, 1.415], [6.454, 3.437, 0.518], [9.463, 1.627, 2.127], [5.634, 13.35, 14.549], [6.473, 6.958, 2.339], [9.648, 4.029, 7.133], [14.353, 11.924, 7.075], [7.172, 10.318, 4.717], [4.508, 9.713, 1.642], [12.165, 9.157, 4.871], [11.713, 2.886, 13.693], [0.154, 2.142, 12.138], [14.082, 14.715, 0.207], [6.339, 1.509, 3.741], [0.59, 3.641, 14.168], [0.503, 14.44, 9.481]], "Si": [[13.575, 2.273, 0.297], [9.892, 3.238, 0.41], [6.5, 6.93, 4.738], [4.223, 12.051, 1.185], [6.125, 11.595, 13.047], [2.25, 12.816, 9.256], [10.794, 0.691, 13.533], [4.093, 2.235, 3.42], [14.441, 13.712, 11.638], [5.152, 5.392, 10.424], [4.037, 4.48, 4.011], [8.606, 5.08, 9.014], [1.755, 1.524, 10.432], [1.973, 5.057, 9.844], [7.503, 4.815, 2.178], [14.437, 8.952, 1.73], [11.393, 10.58, 3.109], [8.925, 8.501, 7.357], [10.706, 2.037, 8.002], [11.888, 13.691, 5.656], [5.348, 12.859, 6.861], [12.506, 4.786, 9.421], [10.036, 7.978, 10.947]], "Te": [[11.514, 1.437, 5.642], [9.256, 0.22, 8.947], [9.927, 5.428, 1.612], [10.354, 5.36, 10.941], [2.161, 7.411, 4.809], [8.218, 12.172, 11.836], [14.454, 6.151, 10.383], [6.685, 3.512, 9.574], [11.873, 13.716, 11.98], [4.038, 0.86, 11.342], [3.15, 1.747, 1.103], [8.044, 0.576, 6.456], [0.908, 0.502, 2.366], [9.316, 10.937, 14.418], [1.676, 4.525, 4.891], [7.647, 12.753, 1.334], [6.656, 11.505, 8.537], [5.198, 8.88, 5.671], [10.994, 8.922, 8.793], [0.489, 7.734, 14.409], [13.479, 5.571, 14.141], [0.33, 7.839, 6.899], [1.708, 12.181, 0.854], [9.555, 9.27, 2.078], [2.358, 1.466, 5.082], [14.306, 11.199, 11.846], [14.122, 13.17, 4.654], [3.312, 4.472, 11.946], [2.831, 12.317, 6.819], [9.046, 7.124, 5.201], [1.81, 3.027, 8.393], [4.021, 6.105, 2.078], [1.834, 9.981, 2.873], [3.902, 11.193, 11.937], [10.91, 14.465, 1.096], [11.159, 8.71, 12.983], [5.436, 0.583, 7.339], [4.095, 12.988, 3.533], [6.651, 9.453, 14.385], [10.175, 12.59, 4.114], [8.347, 0.949, 12.809], [13.147, 7.38, 3.21], [1.083, 10.56, 9.62], [3.637, 6.682, 8.812], [11.955, 12.697, 7.957], [11.928, 5.343, 7.049], [12.496, 2.297, 9.766], [13.041, 11.005, 1.193], [6.416, 6.716, 12.138], [13.767, 2.629, 2.77], [3.895, 8.603, 14.119]]}}, "run_times": ["melt and quench on a learned NEP in LAMMPS, and an anneal on PET-MAD-S 1.6, 6 runs (100 atoms): 979 to 1,030 s each on 4 vCPUs (AMD EPYC).", "r²SCAN+rVV10 relaxation in VASP, 6 runs (100 atoms): 479 to 1,575 s each on 16 vCPUs (AMD EPYC, Intel Xeon).", "r²SCAN response to a field in VASP, 3 runs (100 atoms): 1,341 to 1,469 s each on 16 vCPUs (Intel Xeon).", "r²SCAN+rVV10 force constants in VASP, 3 runs (100 atoms): 758 to 871 s each on 16 vCPUs (AMD EPYC).", "r²SCAN+rVV10 elastic constants in VASP, 6 runs (100 atoms): 931 to 1,428 s each on 16 vCPUs (AMD EPYC).", "HSE06 levels in VASP, 4 runs (100 atoms): 158 to 213 s each on 16 vCPUs (AMD EPYC, Intel Xeon).", "r²SCAN optical spectrum in VASP, 4 runs (100 atoms): 677 to 1,298 s each on 16 vCPUs (AMD EPYC).", "r²SCAN response to a field in VASP, with no result: 10,330 s on 16 vCPUs (AMD EPYC)."]}